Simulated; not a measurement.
{"formula": "InSe", "space_group": "P-6m2", "property": "infrared spectrum", "method": {"name": "r²SCAN+rVV10, from the harmonic vibrations at Γ and the Born charges, with the response to a field in r²SCAN", "program": "dft", "known_error": "In our tests of r²SCAN on 200 measured infrared and Raman lines of 41 crystals, half of the frequencies were within 1.6% and nine in ten within 7%, soft ones worst, but no intensity was compared with a measurement."}, "notes": ["By symmetry, the optical modes are 4A1′ + 4E″, seen in Raman spectra alone; 3A2″, seen in infrared spectra alone; and 3E′, seen in both Raman and infrared spectra.", "The lines are at their harmonic, transverse frequencies. Stability away from Γ wasn't calculated. Only some are described one by one, mostly the strongest. Intensities are areas, averaged over directions and for a mole of the formula as it's written. A relative one has the largest as 100, and is null where symmetry forbids the line. Brackets give the direction of the field that is absorbed. Only the main shares of the kinetic energy are given. A line with no motion named may still stretch bonds."], "caution": "Some of these results are doubtful; see the notes after them.", "values": {"infrared_active_lines": 6, "strongest_line_cm-1": 176, "its_intensity_km_per_mol": 221, "total_intensity_km_per_mol": 270, "highest_polar_longitudinal_frequency_cm-1": 213, "lines": [{"frequency_cm-1": 18, "symmetry": "E′ (⊥ c)", "relative_intensity": 0, "raman_active": true, "kinetic_energy": "In 61%, Se 39%"}, {"frequency_cm-1": 176, "symmetry": "E′ (⊥ c)", "relative_intensity": 100, "raman_active": true, "kinetic_energy": "Se 59%, In 41%", "motion": "stretches In–Se"}, {"frequency_cm-1": 178, "symmetry": "E′ (⊥ c)", "relative_intensity": 10, "raman_active": true, "kinetic_energy": "Se 61%, In 39%", "motion": "stretches In–Se"}, {"frequency_cm-1": 191, "symmetry": "A2″ (∥ c)", "relative_intensity": 13, "raman_active": false, "kinetic_energy": "Se 59%, In 41%", "motion": "stretches In–Se"}, {"frequency_cm-1": 228, "symmetry": "A1′", "relative_intensity": null, "raman_active": true, "kinetic_energy": "In 69%, Se 31%"}], "all_absorbing_lines_cm-1": [18, 33, 176, 178, 191, 201], "their_relative_intensities": [0, 0, 100, 10, 13, 0]}, "structure": {"cell": {"a": 4.019, "c": 16.835}, "sites": [["In", "2g", 0, 0, 0.0827], ["In", "2h", "1/3", "2/3", 0.4173], ["Se", "2g", 0, 0, 0.342], ["Se", "2i", "2/3", "1/3", 0.158]], "relaxed_in": "r²SCAN+rVV10", "starting_structure": "a calculated one from the Materials Project"}, "ground_state": {"method": "r²SCAN+rVV10", "program": "dft", "energy_above_hull_meV_per_atom": 0, "magnetic_order": "none"}, "notes_on_the_results": {"notes": ["The Born charges, as means over directions and each element's atoms, are 1.99 for In and −1.99 for Se.", "The lowest vibration at Γ, at 18 cm⁻¹, is too near zero to tell whether the crystal would distort.", "The remaining notes are on the crystal's structure and ground state.", "At its size, the gap in r²SCAN+rVV10 is typically 20 to 40% too narrow, by our tests, and can be under half the real one."]}, "run_times": {"this_property": ["r²SCAN+rVV10 finite-difference Γ-point phonons with their ground state (8 atoms, 243 k-points): 84 s on 16 vCPUs (AMD EPYC).", "r²SCAN DFPT permittivity and Born charges with their ground state (8 atoms, 243 k-points, 2,904-point k-mesh for the field's response in a reduced basis): 12 min on 16 vCPUs (Intel Xeon).", "Together these used 3.5 vCPU-hours."]}}